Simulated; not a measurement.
{"formula": "Ba3SrNb2O9", "space_group": "P6_3/m", "property": "pair of antisites", "of": {"defect": "Ba and Sr on each other's sites", "charge": 0}, "method": {"name": "r²SCAN supercell, relaxed in a fixed cell", "program": "dft", "known_error": "It wasn't checked against measurement; in our tests larger cells changed it by up to 0.52 eV, and may change it by more where the two atoms aren't neighbours or leave their sites."}, "notes": ["Two nearby atoms of unlike elements, from among Ba, Nb and Sr, were exchanged in a supercell of 90 atoms that repeats every 10.5 Å, and all atoms were relaxed in the fixed cell.", "Only the neutral defect was calculated, though in a crystal with a gap a charged one may cost less.", "An element's sites are numbered in the order in which the structure lists them.", "The remaining notes are on the crystal's structure and ground state.", "In a wide-gap oxide of Ti, V, Nb, Ta, Mo or W, the gap in r²SCAN is typically 0 to 15% below the measured edge of absorption, by our tests."], "structure": {"cell": {"a": 6.077, "c": 15.499}, "sites": [["Ba", "2a", 0, 0, 0.25], ["Ba", "4f", "1/3", "2/3", 0.122], ["Sr", "2b", 0, 0, 0], ["Nb", "4f", "1/3", "2/3", 0.654], ["O", "6h", 0.4754, 0.0425, 0.25], ["O", "12i", 0.1156, 0.354, 0.5993]], "relaxed_in": "r²SCAN", "starting_structure": "a measured one from the Crystallography Open Database"}, "values": {"energy_to_exchange_two_nearby_atoms_eV": 0.81}, "ground_state": {"method": "r²SCAN", "program": "dft", "energy_above_hull_meV_per_atom": 0, "magnetic_order": "none"}, "notes_on_the_results": {"notes": ["The cheapest pair is Ba2–Sr (3.99 Å), whose exchange takes 0.81 eV.", "The mean distance to the atoms that were nearest to each site goes from 2.75 to 2.55 Å with Sr on Ba2's site (6 O) and from 2.45 to 2.56 Å with Ba on Sr's site (6 O). The only distance that shortens by 0.4 Å or more, to under 3.6 Å, is Ba–O, from 3.82 to 3.38 Å.", "The crystal's gap in r²SCAN is 4.12 eV, and the swap leaves no level deep in it, and no free electrons or holes.", "A learned potential (PET-OMat) gave DFT its first guesses, and found no other low minimum by pushing the atoms around this pair, leaving aside any in which it goes back. Also relaxed: Ba1–Sr (3.87 Å), 0.38 eV higher. Further pairs were relaxed only with that potential, which puts Ba2–Nb (3.54 Å), Nb–Sr (4.24 Å) and Ba1–Nb (3.81 Å) higher, though it can misrank them."]}, "run_times": {"this_property": ["The learned potential PET-OMat, relaxations of a supercell with an antisite pair (90 atoms, 5 defect positions): 2.6 min on 16 vCPUs (AMD EPYC).", "r²SCAN relaxation in a fixed cell, 4 runs (90 atoms, 2×2×2 k-mesh): from 52 s to 83 s (both of those: 7 steps) on 16 vCPUs (Intel Xeon), summing to 4.4 min.", "r²SCAN single point, 7 runs (90 atoms): from 46 s to 1.7 min (both of those: 2×2×2 k-mesh, spin-polarised) on 16 vCPUs (Intel Xeon), summing to 8.0 min.", "r²SCAN single point, 2 runs (30 atoms): 28 s (24 k-points) and 39 s (54 k-points) on 4 vCPUs (Intel Xeon).", "Together these used 4.1 vCPU-hours.", "Its runs, timed or not, include those on the perfect crystal."]}}